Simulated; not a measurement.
{"formula": "Ca2(C2O4)Cl2·2H2O", "space_group": "C2/m", "property": "relaxed structure and formation energy", "method": {"name": "r²SCAN", "program": "dft", "known_error": "On oxides and halides in our tests, it missed measured formation enthalpies by 0.07 eV per atom and volumes by 1% on average. Its competing phases and elements may have used any of our builds. Put on one zero, their energies agreed within 0.13 meV per atom in nine of ten, but about one magnetic run in fifty ended in another state."}, "notes": ["The hull is built from a list of measured and predicted phases of these elements, in the same method. Most of those were relaxed by a learned potential and then loosely by DFT, which in a few left the potential's cell as it was.", "The formation energy leaves out zero-point energy, which matters with so much hydrogen.", "A label such as O1 counts that element's sites, in the structure's order.", "The formation energy is relative to fcc Ca, H₂ molecules, graphite, O₂ molecules and Cl₂ molecules.", "Our list of phases has no other structure of this formula, so none was compared.", "The gap in r²SCAN is typically 20 to 30% too narrow, by our tests."], "structure": {"cell": {"a": 9.779, "b": 7.346, "c": 6.931, "beta": 130.84}, "sites": [["Ca", "4i", 0.1364, 0, 0.8866], ["H", "8j", 0.0903, 0.2722, 0.5282], ["C", "4g", 0, 0.3942, 0], ["O", "4h", 0, 0.1895, 0.5], ["O", "8j", 0.1108, 0.3178, 0.9916], ["Cl", "4i", 0.2362, 0, 0.3784]], "relaxed_in": "r²SCAN", "before_relaxation": {"source": "a measured one from the Crystallography Open Database", "space_group": "C2/m", "cell": {"a": 9.786, "b": 7.382, "c": 6.936, "beta": 130.67}, "sites": [["Ca", "4i", 0.1359, 0, 0.8873], ["H", "8j", 0.081, 0.241, 0.525], ["C", "4g", 0, 0.3947, 0], ["O", "4h", 0, 0.1891, 0.5], ["O", "8j", 0.1106, 0.3189, 0.9916], ["Cl", "4i", 0.235, 0, 0.3765]]}}, "values": {"formation_energy_eV_per_atom": -1.805, "energy_above_hull_meV_per_atom": 2, "cohesive_energy_eV_per_atom": 4.83, "band_gap_eV": 4.07, "gap_is_direct": false, "least_direct_gap_eV": 4.2, "density_g_per_cm3": 2.43, "volume_Å3_per_atom": 11.77, "magnetic_order": "none", "dimensions_of_bonding": 3, "is_polar": false, "nearest_neighbours_Å": {"H–O": 0.98, "C–O": 1.26, "H–Cl": 2.16, "Ca–O": 2.43}, "neighbours": {"Ca": "6 O (2 at 2.43, 2 at 2.49 and 2 at 2.51 Å) and 2 Cl at 2.81 and 2.87 Å", "H": "1 O at 0.98 Å, facing 1 Cl at 2.16 Å (O–H···Cl 166°)", "C": "2 O at 1.26 Å (127° apart) and 1 C at 1.55 Å", "O1": "2 H at 0.98 Å (103° apart) and 2 Ca at 2.49 Å (Ca–O–Ca 112°)", "O2": "1 C at 1.26 Å and 2 Ca at 2.43 and 2.51 Å", "Cl": "2 H at 2.16 Å (bonded to other atoms) and 2 Ca at 2.81 and 2.87 Å (Ca–Cl–Ca 86°)"}, "shortest_distances_of_other_pairs_Å": {"Ca–C": 3.2, "Ca–Ca": 3.88}, "lowest_mixture_of_other_formulas": [{"formula": "CaCl2·2H2O", "space_group": "C2/c", "share_of_atoms": 0.562, "formation_energy_eV_per_atom": -1.633, "structure_is_by_analogy": true}, {"formula": "CaCO3", "space_group": "R-3c", "share_of_atoms": 0.312, "formation_energy_eV_per_atom": -2.433, "structure_is_from": "the Materials Project"}, {"formula": "CO2", "space_group": "Pa-3", "share_of_atoms": 0.094, "formation_energy_eV_per_atom": -1.365, "structure_is_from": "the Materials Project"}, {"formula": "C", "share_of_atoms": 0.031}], "energy_above_that_mixture_meV_per_atom": 2}, "measured": ["Measured at an unlisted temperature: a = 9.786 Å, b = 7.382 Å, c = 6.936 Å and β = 130.67° (Doklady Akademii Nauk SSSR 381, 353, 2001; COD 9011940). The relaxed volume is 0.9% smaller. In the measured cell, the relaxed fractional coordinates put every atom but H within 0.01 Å of its measured place, and every H within 0.25 Å. A measured place of H is often rough, above all where it was found with X-rays, which hardly see H and put it too near the atom that it is bonded to.", "The measured refractive index is 1.645, the middle of three principal indices (quoted by Jambor et al., American Mineralogist, 2002).", "Measured: volume 11.88 Å³/atom (diffraction)."], "notes_on_the_results": {"notes": ["DFT reaches this structure both by itself and after a learned potential has taken the relaxation's first steps. No distortion of lower symmetry was looked for, except any that an order of spins or orbitals brings, so the crystal may be unstable against one.", "Through its 6 O and 2 Cl, Ca shares edges with 4 Ca. That count leaves out C.", "The CaCl₂·2H₂O in the mixture lies 6 meV per atom below a measured form, which is in space group Pbcn (COD 1001835).", "The relaxed crystal is itself among the listed phases, one from the Materials Project, and the Materials Project or the COD lists a sample in its space group.", "No moments survive from a start with parallel spins.", "The band gap is indirect, from a point near k = (0.54, 0.37, −0.22) to Γ. The least direct gap lies at a point near k = (0.03, 0.24, 0). Here k is in the reciprocal axes of the conventional cell."]}, "run_times": {"relaxation_and_ground_state": ["r²SCAN single point, 2 runs (16 atoms, 45 k-points, spin-polarised): 12 s each on 4 vCPUs (AMD EPYC).", "r²SCAN single point (16 atoms, 200 k-points): 7 s on 16 vCPUs (AMD EPYC).", "r²SCAN relaxation (16 atoms, 45 k-points, 6 steps): 8 s on 16 vCPUs (AMD EPYC).", "r²SCAN relaxation (16 atoms, 32 k-points, 7 steps): 12 s on 4 vCPUs (AMD EPYC).", "r²SCAN single point with band energies (16 atoms, 45 k-points, bands at 117 k-points): 8 s on 16 vCPUs (AMD EPYC).", "r²SCAN single point with band energies, 2 runs (16 atoms, 45 k-points): 9 s (bands at 35 k-points) and 10 s (bands at 30 k-points) on 4 vCPUs (AMD EPYC).", "Together these used 9.8 vCPU-minutes."]}}